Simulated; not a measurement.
{"formula": "Y2AgAuS4", "space_group": "P-6m2", "property": "spin–orbit splittings at the band edges", "method": {"name": "r²SCAN with spin–orbit coupling", "program": "dft", "known_error": "In our tests on 11 semiconductors with no atom heavier than tellurium, r²SCAN's split-off energies were typically 5% under the measured ones (in Carrier and Wei, arXiv:cond-mat/0403409), while its gaps are usually too narrow, and its spin splittings have had only one test against measurement (Sakano et al., arXiv:1205.3005)."}, "notes": ["The bands, and so the gap, were made self-consistent with spin–orbit coupling, with no atom moved.", "The remaining notes are on the crystal's structure and ground state.", "r²SCAN+rVV10 puts Cu's and Ag's filled d levels too high, so such a compound's gap is typically 0.6 to 1.1 eV too narrow, and can close.", "With spin–orbit coupling a gap in r²SCAN+rVV10 is usually too narrow, so it needn't be nearer the real one than the gap without."], "values": {"r²SCAN_gap_without_the_coupling_eV": 2.14, "r²SCAN_gap_with_the_coupling_eV": 2.01, "valence_top_at": "Γ", "conduction_bottom_at": "M", "valence_spin_splitting_meV": 0, "valence_spin_splitting_coefficient_α_eV_Å": "under 0.05", "conduction_spin_splitting_meV": 0, "conduction_spin_splitting_coefficient_α_eV_Å": 0.07}, "structure": {"cell": {"a": 4.046, "c": 14.884}, "sites": [["Ag", "1a", 0, 0, 0], ["Y", "2h", "1/3", "2/3", 0.2523], ["Au", "1f", "2/3", "1/3", 0.5], ["S", "2g", 0, 0, 0.157], ["S", "2i", "2/3", "1/3", 0.3469]], "relaxed_in": "r²SCAN+rVV10", "starting_structure": "a calculated one from the Open Quantum Materials Database"}, "ground_state": {"method": "r²SCAN+rVV10", "program": "dft", "energy_above_hull_meV_per_atom": 85, "magnetic_order": "none"}, "notes_on_the_results": {"notes": ["Without the coupling, neither edge is a threefold level that lies clear of the other bands, so no split-off energy is given.", "Spins at the valence edge: the band's two branches lie within 1 meV of each other. Near Γ they have no splitting that is linear in k, or one with a coefficient under 0.05 eV Å.", "Spins at the conduction edge: the band's two branches lie within 1 meV of each other. Near M they part by 2αk, with a linear coefficient α of 0.07 eV Å along [0 0 1] and next to nothing across it. The spins keep mostly to one axis, along [0 1 0]. Their component along it makes up 97% of their squared length, with each direction of k weighted by its splitting squared. The points that are equivalent to it, or nearly, have other axes, and over them all the share is 48%. Rashba's pattern makes up 67% of the spins' squared length, with the same weights."]}, "run_times": {"this_property": ["r²SCAN single point, 2 runs (8 atoms): 7 s (72 k-points) and 11 s (243 k-points) on 4 vCPUs (AMD EPYC).", "r²SCAN single point with band energies, 2 runs (8 atoms, 72 k-points): 8 s (bands at 8 k-points) and 24 s (bands at 47 k-points) on 4 vCPUs (AMD EPYC).", "r²SCAN+SOC single point with band energies (8 atoms, 72 k-points, with a search for the band edges over many further k-points): 23 s on 16 vCPUs (AMD EPYC).", "Together these used 9.5 vCPU-minutes."]}}